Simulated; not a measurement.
{"formula": "La2SnAs", "space_group": "Cmcm", "property": "relaxed structure and formation energy", "method": {"name": "r²SCAN+rVV10", "program": "dft"}, "notes": ["A learned potential took the relaxation's first steps, and DFT finished it. No distortion of lower symmetry was looked for, except any that an order of spins or orbitals brings, so the crystal may be unstable against one.", "The values with spin–orbit coupling rest on a further run, with no atom moved. All the others leave it out.", "The hull is built from a list of measured and predicted phases of these elements, in the same method. Most of those were relaxed by a learned potential and then loosely by DFT, which in a few left the potential's cell as it was.", "The states at the Fermi level are averaged over about 0.1 eV.", "A label such as La1 counts that element's sites, in the structure's order.", "Our list of phases has no other structure of this formula, so none was compared."], "values": {"formation_energy_eV_per_atom": -1.369, "energy_above_hull_meV_per_atom": 20, "cohesive_energy_eV_per_atom": 5.11, "band_gap_eV": 0.0, "states_at_fermi_level_per_eV_per_atom": 0.5, "unenhanced_sommerfeld_coefficient_mJ_per_K2_per_mol_of_atoms": 1.19, "density_g_per_cm3": 6.35, "volume_Å3_per_atom": 30.82, "magnetic_order": "none", "formation_energy_with_spin_orbit_eV_per_atom": -1.372, "band_gap_with_spin_orbit_eV": 0.0, "states_at_fermi_level_with_spin_orbit_per_eV_per_atom": 0.51, "dimensions_of_bonding": 3, "is_polar": false, "nearest_neighbours_Å": {"La–As": 2.95, "Sn–Sn": 3.01}, "neighbours": {"La1": "1 As at 2.95 Å, 6 Sn (4 at 3.24 and 2 at 3.56 Å) and 2 La at 4.03 Å", "La2": "5 As (1 at 2.99 and 4 at 3.17 Å) and 1 Sn at 3.60 Å", "Sn": "2 Sn at 3.01 Å and 7 La (4 at 3.24, 2 at 3.56 and 1 at 3.60 Å)", "As": "6 La (1 at 2.95, 1 at 2.99 and 4 at 3.17 Å) [AsLa₆ octahedron]"}, "lowest_mixture_of_other_formulas": [{"formula": "LaAs", "space_group": "Fm-3m", "share_of_atoms": 0.5, "formation_energy_eV_per_atom": -1.834, "structure_is_from": "the Materials Project"}, {"formula": "LaSn", "space_group": "Cmcm", "share_of_atoms": 0.5, "formation_energy_eV_per_atom": -0.943, "structure_is_from": "the Materials Project"}], "energy_above_that_mixture_meV_per_atom": 20}, "structure": {"cell": {"a": 4.58, "b": 24.538, "c": 4.388}, "sites": [["La", "4c", 0, 0.0689, 0.25], ["La", "4c", 0, 0.3111, 0.25], ["Sn", "4c", 0, 0.458, 0.25], ["As", "4c", 0, 0.1892, 0.25]], "relaxed_in": "r²SCAN+rVV10", "before_relaxation": {"source": "a calculated one from the Alexandria database", "space_group": "Cmcm", "cell": {"a": 4.585, "b": 24.629, "c": 4.411}, "sites": [["La", "4c", 0, 0.0691, 0.25], ["La", "4c", 0, 0.3109, 0.25], ["Sn", "4c", 0, 0.4577, 0.25], ["As", "4c", 0, 0.1892, 0.25]]}}, "notes_on_the_results": {"notes": ["Through its 1 As, La1 shares corners with 5 La (La–As–La 90 to 180°). Through its 5 As, La2 shares edges with 8 La, and corners with 9 La (La–As–La 90 to 180°). That count leaves out Sn.", "The formation energy is relative to double hcp La, grey Sn and grey As.", "The relaxed crystal is itself among the listed phases, one from Alexandria.", "No lower state came from starting with parallel or opposed spins."], "on_the_method": {"known_error": "On compounds with a large volume per atom in our tests, it missed measured formation enthalpies by 0.06 eV per atom and volumes by 1.7% on average. Its competing phases and elements may have used any of our builds. Put on one zero, their energies agreed within 0.13 meV per atom in nine of ten, but about one magnetic run in fifty ended in another state."}}, "run_times": {"relaxation_and_ground_state": ["The learned potential PET-MAD, first guess at the structure, which DFT may not use (8 atoms): 10 s on 4 vCPUs (Intel Xeon).", "r²SCAN+rVV10 single point, 10 runs (8 atoms): from 9 s (128 k-points, light settings) to 31 s (128 k-points, spin-polarised, light settings) on 4 vCPUs (AMD EPYC), summing to 3.2 min.", "r²SCAN+rVV10 single point, 2 runs (16 atoms, spin-polarised, light settings): 14 s (64 k-points) and 25 s (98 k-points) on 16 vCPUs (AMD EPYC).", "r²SCAN+rVV10 relaxation (8 atoms, 144 k-points, 6 steps): 13 s on 16 vCPUs (AMD EPYC).", "r²SCAN+rVV10 single point with band energies (8 atoms, 243 k-points, bands at 177 k-points): 15 s on 16 vCPUs (AMD EPYC).", "r²SCAN+rVV10 single point with density of states (8 atoms, 100 k-points, 800-point k-mesh for the density of states): 12 s on 16 vCPUs (AMD EPYC).", "r²SCAN+rVV10+SOC single point with density of states (8 atoms, 100 k-points, 800-point k-mesh for the density of states): 30 s on 16 vCPUs (AMD EPYC).", "Together these used 43 vCPU-minutes."]}}